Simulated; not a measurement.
{"formula": "C27H29NO6S", "space_group": "P1", "property": "relaxed structure and formation energy", "method": {"name": "r²SCAN+rVV10", "program": "dft", "known_error": "On molecular and organic crystals with hydrogen in our tests, none with a Hubbard U, it put 14 formation energies 0.1 eV per atom below their measured enthalpies, and made volumes 5% too small, on average. Its competing phases and elements may have used any of our builds. Put on one zero, their energies agreed within 0.13 meV per atom in nine of ten, but about one magnetic run in fifty ended in another state."}, "notes": ["The hull is built from a list of measured and predicted phases of these elements, in the same method. Most of those were relaxed by a learned potential and then loosely by DFT, which in a few left the potential's cell as it was.", "The formation energy leaves out zero-point energy, which matters with so much hydrogen, and in our tests those of compounds rich in N–H bonds lay 0.06 to 0.19 eV per atom below their measured enthalpies.", "The cohesive energy is relative to free atoms, and not to free molecules.", "An organic compound can lie far above the hull and still keep, since its bonds change only over high barriers.", "The groups are judged by their atoms' distances, and leave out bonds to metals.", "A label such as C1 counts that element's sites, in the structure's order.", "The formation energy is relative to graphite, H₂ molecules, O₂ molecules, N₂ molecules and orthorhombic S₈.", "Our list of phases has no other structure of this formula, so none was compared.", "In a crystal of molecules, the gap in r²SCAN+rVV10 was typically 35 to 45% narrower than by G₀W₀ in our tests."], "values": {"formation_energy_eV_per_atom": -0.179, "energy_above_hull_meV_per_atom": 219, "cohesive_energy_eV_per_atom": 4.88, "band_gap_eV": 3.37, "gap_is_direct": false, "least_direct_gap_eV": 3.4, "density_g_per_cm3": 1.43, "volume_Å3_per_atom": 8.98, "magnetic_order": "none", "covalent_groups_of_non_metals_per_formula_unit": {"C27H29NO6S": 1}, "dimensions_of_bonding": 0, "is_polar": true, "nearest_neighbours_Å": {"H–N": 1.02, "C–H": 1.08, "C–C": 1.39, "C–O": 1.4, "O–S": 1.45}, "neighbours": {"C1 and C24": "3 C at 1.39 to 1.51 Å", "C2 and C12": "1 H at 1.10 to 1.11 Å, 2 O at 1.40 to 1.43 Å and 1 C at 1.50 to 1.53 Å", "C3, C6, C8, C10, C14, C15, C16, C17, C18, C20, C21, C22, C23, C25 and C26": "1 H at 1.08 to 1.09 Å and 2 C at 1.39 to 1.40 Å (C–C–C 119 to 121°)", "C4 and C7": "1 H at 1.10 Å, 1 O at 1.42 to 1.43 Å and 2 C at 1.51 to 1.52 Å", "C5": "2 H at 1.09 and 1.10 Å (106° apart), 1 N at 1.45 Å and 1 C at 1.51 Å (N–C–C 113°)", "C9": "1 H at 1.09 Å, 2 C at 1.52 and 1.57 Å (C–C–C 112°) and 1 S at 1.80 Å", "C11": "1 H at 1.09 Å, 1 N at 1.45 Å and 2 C at 1.53 and 1.57 Å", "C13": "2 C at 1.39 Å (122° apart) and 1 S at 1.77 Å", "C19": "3 H (1 at 1.08, 1 at 1.09 and 1 at 1.10 Å) and 1 O at 1.43 Å", "C27": "2 H at 1.09 and 1.10 Å (110° apart), 1 O at 1.42 Å and 1 C at 1.51 Å (O–C–C 109°)", "H1": "1 N at 1.02 Å, facing 1 O at 2.33 Å (N–H···O 153°)", "H2, H3, H4, H5, H6, H7, H8, H9, H10, H11, H12, H13, H14, H15, H16, H17, H18, H19, H20, H21, H22, H23, H24, H25, H26, H27, H28 and H29": "1 C at 1.08 to 1.11 Å", "O1, O2, O4 and O6": "2 C at 1.40 to 1.43 Å (111 to 116° apart)", "O3 and O5": "1 S at 1.45 Å", "N": "1 H at 1.02 Å and 2 C at 1.45 Å (C–N–C 114°)", "S": "2 O at 1.45 Å (118° apart) and 2 C at 1.77 and 1.80 Å"}, "lowest_mixture_of_other_formulas": [{"formula": "C", "share_of_atoms": 0.371}, {"formula": "H2O", "space_group": "R-3", "share_of_atoms": 0.281, "formation_energy_eV_per_atom": -1.067, "structure_is_from": "the Materials Project"}, {"formula": "CH4", "space_group": "I-43m", "share_of_atoms": 0.254, "formation_energy_eV_per_atom": -0.258, "structure_is_from": "the Materials Project"}, {"formula": "(NH4)2S", "space_group": "Fm-3m", "share_of_atoms": 0.065, "formation_energy_eV_per_atom": -0.377, "structure_is_from": "OQMD"}, {"formula": "(NH4)2S5", "space_group": "P2_1/c", "share_of_atoms": 0.029, "formation_energy_eV_per_atom": -0.3, "structure_is_from": "the Materials Project"}], "energy_above_that_mixture_meV_per_atom": 219}, "structure": {"cell": {"a": 5.665, "b": 8.116, "c": 12.896, "alpha": 89.5, "beta": 79.7, "gamma": 80.24}, "sites": [["C", "1a", 0, 0, 0], ["C", "1a", -0.0041, 0.5889, 0.4776], ["C", "1a", 0.0436, 0.8377, 0.9576], ["C", "1a", 0.0564, 0.5486, 0.2612], ["C", "1a", 0.1405, 0.0393, 0.0826], ["C", "1a", 0.1163, 1.0014, 0.6062], ["C", "1a", 0.2019, 0.4278, 0.3271], ["C", "1a", 0.183, 0.0188, 0.4983], ["C", "1a", 0.2476, 0.2545, 0.2768], ["C", "1a", 0.2524, 0.0558, 0.675], ["C", "1a", 0.3123, 0.2601, 0.1536], ["C", "1a", 0.3662, 0.431, 0.1162], ["C", "1a", 0.3854, 0.0928, 0.4604], ["C", "1a", 0.4537, 0.1298, 0.6359], ["C", "1a", 0.4524, 0.6261, 0.7008], ["C", "1a", 0.5208, 0.1503, 0.528], ["C", "1a", 0.5459, 0.5174, 0.7731], ["C", "1a", 0.5981, 0.6536, 0.6056], ["C", "1a", 0.662, 0.6015, 0.0892], ["C", "1a", 0.6854, 0.0736, 0.8947], ["C", "1a", 0.7278, 0.9113, 0.8539], ["C", "1a", 0.7872, 0.4366, 0.7504], ["C", "1a", 0.8229, 0.1183, 0.966], ["C", "1a", 0.838, 0.5712, 0.5824], ["C", "1a", 0.9102, 0.794, 0.8849], ["C", "1a", 0.9325, 0.4635, 0.6552], ["C", "1a", 1.0003, 0.7195, 0.3148], ["H", "1a", -0.0418, 0.272, 0.1344], ["H", "1a", -0.0407, 0.944, 0.6367], ["H", "1a", 0.0767, 0.9759, 0.1557], ["H", "1a", 0.0816, 0.2006, 0.2982], ["H", "1a", 0.0788, 0.975, 0.4445], ["H", "1a", 0.1195, 0.3996, 0.6365], ["H", "1a", 0.1716, 0.7651, 0.3164], ["H", "1a", 0.1695, 0.6284, 0.4859], ["H", "1a", 0.1819, 0.7451, 0.9834], ["H", "1a", 0.1998, 0.0402, 0.7592], ["H", "1a", 0.332, 0.9834, 0.0575], ["H", "1a", 0.2656, 0.6904, 0.7185], ["H", "1a", 0.3736, 0.4703, 0.3332], ["H", "1a", 0.3731, 0.4336, 0.0306], ["H", "1a", 0.4795, 0.1717, 0.1259], ["H", "1a", 0.4306, 0.496, 0.8471], ["H", "1a", 0.5595, 0.1735, 0.6889], ["H", "1a", 0.5265, 0.7385, 0.5492], ["H", "1a", 0.5624, 0.7147, 0.1324], ["H", "1a", 0.6274, 0.6062, 0.0082], ["H", "1a", 0.5424, 0.1661, 0.8721], ["H", "1a", 0.6758, 0.2093, 0.4967], ["H", "1a", 0.6206, 0.8753, 0.7989], ["H", "1a", 0.8558, 0.5929, 0.0877], ["H", "1a", 0.7917, 0.2459, 0.9963], ["H", "1a", 0.8624, 0.3519, 0.8063], ["H", "1a", 0.8835, 0.8079, 0.2741], ["H", "1a", 0.8851, 0.5029, 0.2593], ["H", "1a", 0.9445, 0.6672, 0.8533], ["O", "1a", 0.0532, 0.4269, 0.4286], ["O", "1a", 0.1808, 0.5653, 0.1566], ["O", "1a", 0.4734, 0.9479, 0.2741], ["O", "1a", 0.591, 0.4544, 0.1386], ["O", "1a", 0.7055, 0.1719, 0.3042], ["O", "1a", 0.8685, 0.7069, 0.4187], ["N", "1a", 0.1283, 0.2177, 0.0986], ["S", "1a", 0.4788, 0.1072, 0.3228]], "relaxed_in": "r²SCAN+rVV10", "before_relaxation": {"source": "a measured one from the Crystallography Open Database", "space_group": "P1", "cell": {"a": 5.75, "b": 8.319, "c": 13.197, "alpha": 89.43, "beta": 79.16, "gamma": 81.39}, "sites": [["C", "1a", 0, 0, 0], ["C", "1a", 0.0017, 0.5723, 0.4722], ["C", "1a", 0.0405, 0.8419, 0.9601], ["C", "1a", 0.0441, 0.5322, 0.2614], ["C", "1a", 0.1324, 0.0385, 0.0826], ["C", "1a", 0.1432, 0.9915, 0.597], ["C", "1a", 0.1958, 0.4177, 0.3216], ["C", "1a", 0.1998, 0.0131, 0.4892], ["C", "1a", 0.2456, 0.2474, 0.2737], ["C", "1a", 0.2769, 0.0491, 0.6592], ["C", "1a", 0.3011, 0.2571, 0.1526], ["C", "1a", 0.3506, 0.4272, 0.1171], ["C", "1a", 0.3924, 0.0923, 0.4503], ["C", "1a", 0.465, 0.1268, 0.6199], ["C", "1a", 0.491, 0.6091, 0.7019], ["C", "1a", 0.5223, 0.1523, 0.5148], ["C", "1a", 0.592, 0.509, 0.7698], ["C", "1a", 0.6227, 0.6333, 0.6049], ["C", "1a", 0.6354, 0.602, 0.0919], ["C", "1a", 0.7063, 0.0691, 0.892], ["C", "1a", 0.7497, 0.9092, 0.8533], ["C", "1a", 0.82, 0.4296, 0.7438], ["C", "1a", 0.8364, 0.1125, 0.9639], ["C", "1a", 0.8548, 0.5531, 0.5778], ["C", "1a", 0.9179, 0.7991, 0.8869], ["C", "1a", 0.9535, 0.4541, 0.6466], ["C", "1a", 0.9887, 0.6989, 0.3125], ["H", "1a", 0.0123, 0.2811, 0.0808], ["H", "1a", 0.0155, 0.9382, 0.6251], ["H", "1a", 0.0661, 0.9896, 0.1465], ["H", "1a", 0.0971, 0.2004, 0.2923], ["H", "1a", 0.1099, 0.9751, 0.4454], ["H", "1a", 0.111, 0.4026, 0.6285], ["H", "1a", 0.1358, 0.7428, 0.3123], ["H", "1a", 0.1507, 0.6118, 0.4784], ["H", "1a", 0.1517, 0.7642, 0.9831], ["H", "1a", 0.2388, 0.035, 0.7301], ["H", "1a", 0.2991, 0.9901, 0.063], ["H", "1a", 0.334, 0.6611, 0.7207], ["H", "1a", 0.3462, 0.458, 0.3243], ["H", "1a", 0.3667, 0.4276, 0.0418], ["H", "1a", 0.4488, 0.1816, 0.1283], ["H", "1a", 0.5025, 0.4948, 0.8349], ["H", "1a", 0.5559, 0.1631, 0.6638], ["H", "1a", 0.5557, 0.7025, 0.5588], ["H", "1a", 0.566, 0.6929, 0.1375], ["H", "1a", 0.5788, 0.617, 0.028], ["H", "1a", 0.592, 0.1456, 0.8699], ["H", "1a", 0.6469, 0.2093, 0.4882], ["H", "1a", 0.6648, 0.8784, 0.8051], ["H", "1a", 0.8067, 0.5942, 0.0788], ["H", "1a", 0.8117, 0.2196, 0.9879], ["H", "1a", 0.8862, 0.3602, 0.7901], ["H", "1a", 0.8885, 0.7722, 0.2753], ["H", "1a", 0.8935, 0.4906, 0.261], ["H", "1a", 0.9502, 0.6934, 0.86], ["O", "1a", 0.0541, 0.4134, 0.424], ["O", "1a", 0.1607, 0.5518, 0.157], ["O", "1a", 0.471, 0.9551, 0.2694], ["O", "1a", 0.5673, 0.455, 0.1388], ["O", "1a", 0.6889, 0.1796, 0.2961], ["O", "1a", 0.8669, 0.6831, 0.4162], ["N", "1a", 0.1199, 0.2106, 0.1001], ["S", "1a", 0.4725, 0.1112, 0.3156]]}}, "measured": ["Measured at an unlisted temperature: a = 5.750 Å, b = 8.319 Å, c = 13.197 Å, α = 89.43°, β = 79.16° and γ = 81.39° (Suresh et al., Acta Crystallographica C, 2000; COD 2011290). The relaxed volume is 6.2% smaller. In the measured cell, the relaxed fractional coordinates put every atom but H within 0.24 Å of its measured place, and every H within 0.69 Å. A measured place of H is often rough, above all where it was found with X-rays, which hardly see H and put it too near the atom that it is bonded to."], "notes_on_the_results": {"notes": ["DFT reaches this structure both by itself and after a learned potential has taken the relaxation's first steps. No distortion of lower symmetry was looked for, except any that an order of spins or orbitals brings, so the crystal may be unstable against one.", "Its volume ends 6% smaller than in the measured structure from which it began. The calculation leaves out thermal and zero-point expansion.", "The strongest bonds, judged by their lengths, form separate C₂₇H₂₉O₆NS groups, and the shortest contact between those is H–O at 2.16 Å. Between atoms other than H it is C–O at 3.18 Å.", "No moments survive from a start with parallel spins.", "The band gap is indirect, from the zone-boundary point k = (0, 0, 0.5) to the zone-boundary point k = (0.5, 0, 0). The least direct gap lies at the zone-boundary point k = (0.5, 0, 0.5). Here k is in the reciprocal axes of the conventional cell."]}, "run_times": {"relaxation_and_ground_state": ["The learned potential PET-MAD, first guess at the structure, which DFT may not use (64 atoms): 43 s on 4 vCPUs (Intel Xeon).", "r²SCAN+rVV10 single point, 2 runs (64 atoms, spin-polarised): 16 s (16 k-points) and 30 s (18 k-points) on 16 vCPUs.", "r²SCAN+rVV10 relaxation, 3 runs (64 atoms): from 22 s (12 k-points, 11 steps) to 29 s (80 k-points, 2 steps) on 16 vCPUs (AMD EPYC), summing to 80 s.", "r²SCAN+rVV10 single point with band energies, 3 runs (64 atoms, 18 k-points): from 36 s (bands at 15 k-points) to 75 s (bands at 80 k-points) on 16 vCPUs (Intel Xeon), summing to 2.7 min.", "Together these used 79 vCPU-minutes."]}}